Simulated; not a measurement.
{"formula": "CuMg9O10", "space_group": "C2/m", "property": "electronic permittivity and Born charges", "method": {"name": "HSE06 perturbation theory, with the ions held, on the structure from r²SCAN, in its magnetic order", "program": "dft", "known_error": "In our tests of HSE06 on 15 magnetic insulators, beside four in which it gave no value or didn't finish, the electronic permittivity was typically 6% from the measured one, and no crystal's mean error was much over 10%, except in two compounds of Eu, whose values were 20 and 51% too high."}, "notes": ["The indices and the reflectance, at normal incidence, hold well below the gap and above the vibrations, and the polarisability is by Clausius and Mossotti's relation. A single permittivity is a mean over directions, and the single index and the reflectance follow from the mean electronic permittivity. The principal indices are listed lowest first, and the birefringence is their spread.", "Tensors have x along a and y in the plane of a and b, and a Born tensor is that of the atom at its site's listed position, with a row for each direction of the field. An element's sites are numbered in the structure's order.", "The remaining notes are on the crystal's structure and ground state.", "r²SCAN can choose the wrong magnetic order, or give one to a crystal that really has none."], "caution": "Some of these results are doubtful; see the notes after them.", "structure": {"cell": {"a": 12.827, "b": 2.993, "c": 9.899, "beta": 101.32}, "sites": [["Cu", "2a", 0, 0, 0], ["Mg", "2d", 0, 0.5, 0.5], ["Mg", "4i", 0.1009, 0, 0.3022], ["Mg", "4i", 0.1995, 0, 0.6004], ["Mg", "4i", 0.3023, 0, 0.898], ["Mg", "4i", 0.403, 0, 0.2004], ["O", "4i", 0.0498, 0, 0.6493], ["O", "4i", 0.1468, 0, 0.9523], ["O", "4i", 0.2517, 0, 0.2484], ["O", "4i", 0.3491, 0, 0.5487], ["O", "4i", 0.4468, 0, 0.8408]], "relaxed_in": "r²SCAN", "starting_structure": "a calculated one from the Materials Project"}, "values": {"electronic_permittivity": 3.19, "refractive_index": 1.78, "principal_refractive_indices": [1.774, 1.778, 1.803], "birefringence": 0.029, "reflectance_below_the_gap": 0.079, "electronic_polarisability_Å3_per_formula_unit": 18.7, "electronic_permittivity_tensor": [[3.25, 0, -0.02], [0, 3.16, 0], [-0.02, 0, 3.15]], "born_charges_e": [{"site": "Cu", "mean": 1.95, "tensor": [[2.05, 0, -0.04], [0, 2.06, 0], [-0.05, 0, 1.75]]}, {"site": "Mg1", "mean": 2.03, "tensor": [[1.98, 0, -0.02], [0, 2.0, 0], [-0.02, 0, 2.11]]}, {"site": "Mg2", "mean": 2.05, "tensor": [[1.99, 0, 0.03], [0, 2.01, 0], [0.03, 0, 2.14]]}, {"site": "Mg3", "mean": 2.02, "tensor": [[1.99, 0, -0.03], [0, 2.0, 0], [0.02, 0, 2.08]]}, {"site": "Mg4", "mean": 2.05, "tensor": [[2.26, 0, 0.15], [0, 2.01, 0], [0.07, 0, 1.87]]}, {"site": "Mg5", "mean": 1.98, "tensor": [[1.91, 0, -0.15], [0, 2.01, 0], [-0.11, 0, 2.03]]}, {"site": "O1", "mean": -2.01, "tensor": [[-1.95, 0, 0.03], [0, -2.0, 0], [0.05, 0, -2.08]]}, {"site": "O2", "mean": -2.0, "tensor": [[-2.41, 0, 0.08], [0, -1.82, 0], [0.15, 0, -1.76]]}, {"site": "O3", "mean": -2.03, "tensor": [[-2.07, 0, 0.03], [0, -2.0, 0], [-0.06, 0, -2.01]]}, {"site": "O4", "mean": -2.04, "tensor": [[-1.99, 0, 0], [0, -2.0, 0], [-0.02, 0, -2.12]]}, {"site": "O5", "mean": -2.02, "tensor": [[-1.74, 0, -0.11], [0, -2.23, 0], [-0.09, 0, -2.08]]}]}, "ground_state": {"method": "r²SCAN", "program": "dft", "energy_above_hull_meV_per_atom": 29, "magnetic_order": "antiferromagnetic"}, "notes_on_the_results": {"notes": ["Where the gap without exact exchange is narrow or closed, as it is here, HSE06's electronic permittivity can be far off.", "The structure's stability wasn't tested in HSE06. In r²SCAN a vibration at Γ is imaginary, at 164i cm⁻¹.", "The remaining notes are on the crystal's structure and ground state.", "Without a U, the gap in r²SCAN of a compound with moments on an open d shell can be several times too narrow."]}, "run_times": {"this_property": ["HSE06 single point (40 atoms, 24 k-points, spin-polarised): 67 s on 16 vCPUs (AMD EPYC).", "HSE06 DFPT permittivity and Born charges with their ground state (40 atoms, 24 k-points, spin-polarised): 34 min on 32 vCPUs (AMD EPYC).", "Together these used 18 vCPU-hours."]}}